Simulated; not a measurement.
{"formula": "La2GaBi4", "space_group": "P-4m2", "property": "optical response and colour of a metal", "method": {"name": "r²SCAN+rVV10", "program": "dft", "known_error": "In our tests on 21 metals, its reflectance near 633 nm missed the measured one by 4 percentage points in the median, but by 19 to 28 in copper, TiN and AuAl₂, and in an earlier test by 38 in VN."}, "notes": ["The spectrum is that of independent particles, without local fields or spin–orbit coupling. The free electrons' damping isn't calculated, but taken as 0.1 eV. The transitions between bands are smeared by 0.1 eV, and their lifetimes, which would smooth peaks and dips, are left out.", "A reflectance is a flat surface's at normal incidence, and the colour is that of its mirror reflection in daylight. They and ε are means over polarisations. The film is free-standing and has that mean ε, and the sunlight is AM1.5G. The sphere is far smaller than the wavelength, and a value for a range is a mean over photon energy. The dip is the lowest clear local minimum from 390 to 750 nm, and its place is only rough.", "r²SCAN+rVV10 misplaces the f levels of La, so the transitions from or to them are unreliable.", "The lowest plasmon is taken as the first energy at which ε₁ rises through zero with an ε₂ under 2, or under 5 if that zero is sharp. The strongest peak of energy loss can lie far higher. Over 8 eV ε₁ often grazes zero, so the plasmon can be many eV wide, and another zero could have counted. Its energy hasn't been tested against measurement."], "values": {"unscreened_plasma_energy_of_free_electrons_eV": 4.28, "least_unscreened_plasma_energy_over_polarisations_eV": 1.04, "polarisation_of_plasmon_and_onset": "across c", "lowest_plasmon_eV": 13.18, "interband_onset_eV": null, "reflectance_percent": {"450 nm": 51, "550 nm": 52, "633 nm": 55, "650 nm": 55}, "permittivity_at_633_nm": {"ε1": 3.3, "ε2": 22}, "dip_in_reflectance": {"wavelength_nm": 500, "reflectance_percent": 49}, "interband_ε2": {"0.5 eV": 36, "0.75 eV": 18, "1 eV": 19, "1.25 eV": 18, "1.5 eV": 21, "2 eV": 21, "3 eV": 18, "5 eV": 7.5}, "colour_CIELAB": {"L*": 77, "a*": 3, "b*": 1, "C*": 3}, "sunlight_absorbed_by_an_opaque_piece_percent": 43, "daylight_through_a_10_nm_film_percent": 23, "width_of_hyperbolic_range_eV": 0.56, "absorption_of_a_small_sphere_in_water_um2_per_um3": {"400 to 700 nm": 13, "700 to 1350 nm": 5.0}, "mean_interband_ε2_from_800_to_2500_nm": 20}, "structure": {"cell": {"a": 4.624, "c": 10.126}, "sites": [["La", "2g", 0, 0.5, 0.2459], ["Ga", "1a", 0, 0, 0], ["Bi", "1c", 0.5, 0.5, 0.5], ["Bi", "1d", 0, 0, 0.5], ["Bi", "2g", 0, 0.5, 0.8405]], "relaxed_in": "r²SCAN+rVV10", "starting_structure": "a calculated one from the Alexandria database"}, "ground_state": {"method": "r²SCAN+rVV10", "program": "dft", "energy_above_hull_meV_per_atom": 37, "magnetic_order": "none"}, "notes_on_the_results": {"notes": ["The free electrons' plasma energy is 4.28 eV (5.2 across c and 1.0 along c). The plasmon is given for light polarised across c, where the crystal conducts best. That polarisation's ε₁ first rises through zero at 2.33 eV, but with an ε₂ of 15 that is too damped to count as a plasmon. The lowest zero that is sharp, or has little loss, is the plasmon at 13.18 eV.", "Up to 8 eV, the mean ε₂ of the transitions between bands has a local peak of 22 at 1.7 eV. For light polarised across c, the ε₂ of the transitions between bands is already over 1 at 0.3 eV, the lowest energy that is looked at, so no onset is given. A clear window, in which it stays under 1 just above the plasmon, is looked for only where the plasmon lies under 5 eV.", "At 633 nm, by axis, ε is −2.3 + 19i across c and 14 + 27i along c.", "The absorption of a small sphere of it in water has no strong, clear peak between 0.5 and 5 eV, but rises to 68 μm² per μm³ by 5 eV. The sphere's plasmon needs ε₁ near −3.5 and a small ε₂.", "From 0.3 eV, the lowest energy that is looked at, to 0.86 eV the crystal is hyperbolic: ε₁ is negative for one polarisation and positive for another, and in both larger in size than ε₂. The loss matters least at 0.62 eV, where ε is −69 + 38i across c and 22 + 12i along c. Its upper end is set by the negative ε₁, and just beyond it ε is −23 + 24i across c."]}, "run_times": {"this_property": ["r²SCAN+rVV10 single point with independent-particle optics (7 atoms, 294 k-points, 147-point k-mesh for the optics, 132 bands, k·p interpolation between the k-points): 88 s on 4 vCPUs (AMD EPYC)."]}}